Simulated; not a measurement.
{"series": "recombinative desorption, as the site's atoms change (reaction: H* + H* → H₂(g); crystal: Si; face: (001)-2×1; cover of the other sites: H; site: facing atoms of two dimer rows)", "what_changes": "the site's atoms", "about": "These values are gathered from the members' own records, and the series may have further members that aren't given here. A pair of members is compared in the methods that have both. The methods disagree on it if two put it in opposite orders, each by more than any stated margin, and it's otherwise too close to tell if one is within that margin. Signs are counted likewise. A percentage is null where the mean size is within the margin. Agreement between methods doesn't show that they're right.", "quantities": [{"quantity": "the barrier from the lowest earlier minimum on the surface to the saddle, in eV", "methods_and_checks": [{"for": ["at facing atoms of two dimer rows (Ge–H and Ge–H)", "at facing atoms of two dimer rows (Si–H and Ge–H)"], "about": "Plane-wave PAW DFT on slabs in the DFT code, with no zero-point terms. A learned potential proposed the structures, r²SCAN+rVV10 converged them, and any other method is a single point on those. This sort of step missed our check against measurements. Against 6 measured barriers to the desorption of H₂ from Si, Ge and diamond, and of HCl and HBr from Ge, with zero-point terms added and the lowest of our mechanisms for each, r²SCAN+rVV10 was off by 0.33 eV on average (15% of their mean size), and too high in 4. On the same structures the error was 0.34 eV (15%) in HSE06-D3(BJ), 0.43 eV (19%) in rev-vdW-DF2, 0.49 eV (21%) in RPBE. Of 8 differences over 0.3 eV between those cases, r²SCAN+rVV10 had the right sign in 8, and was off by 0.63 eV (39%) on average. Most of the references rest on desorption peaks with an assumed prefactor, and are uncertain by about 15%. The largest misses, on diamond, are each for one mechanism. RPBE has no dispersion term, so can put a state that dispersion binds, as it does a large adsorbed molecule, far too high. The methods' agreement is therefore also counted without it. A value “on a cluster” is a hybrid's on the slab, corrected to the named method on a cluster that is cut from it, and so isn't independent of that hybrid's."}, {"for": ["at facing atoms of two dimer rows (Si–H and Si–H)"], "about": "Plane-wave PAW DFT on slabs in the DFT code, with no zero-point terms. A learned potential proposed the structures, r²SCAN+rVV10 converged them, and any other method is a single point on those. This sort of step missed our check against measurements. Against 6 measured barriers to the desorption of H₂ from Si, Ge and diamond, and of HCl and HBr from Ge, with zero-point terms added and the lowest of our mechanisms for each, r²SCAN+rVV10 was off by 0.33 eV on average (15% of their mean size), and too high in 4. On the same structures the error was 0.34 eV (15%) in HSE06-D3(BJ), 0.43 eV (19%) in rev-vdW-DF2, 0.49 eV (21%) in RPBE. Of 8 differences over 0.3 eV between those cases, r²SCAN+rVV10 had the right sign in 8, and was off by 0.63 eV (39%) on average. Most of the references rest on desorption peaks with an assumed prefactor, and are uncertain by about 15%. The largest misses, on diamond, are each for one mechanism. RPBE has no dispersion term, so can put a state that dispersion binds, as it does a large adsorbed molecule, far too high. The methods' agreement is therefore also counted without it."}], "members": [{"member": "at facing atoms of two dimer rows (Ge–H and Ge–H)", "note": "Its own record lists a doubt.", "r²SCAN+rVV10": 2.06, "HSE06-D3(BJ)": 2.12, "rev-vdW-DF2": 1.75, "RPBE": 1.82, "ωB97M-V on a cluster": 2.68}, {"member": "at facing atoms of two dimer rows (Si–H and Ge–H)", "note": "Its own record lists a doubt.", "r²SCAN+rVV10": 2.34, "CCSD(T) on a cluster": 2.68, "HSE06-D3(BJ)": 2.36, "rev-vdW-DF2": 2.03, "RPBE": 2.11, "ωB97M-V on a cluster": 2.98}, {"member": "at facing atoms of two dimer rows (Si–H and Si–H)", "r²SCAN+rVV10": 2.63, "HSE06-D3(BJ)": 2.63, "rev-vdW-DF2": 2.35, "RPBE": 2.43}], "agreement": {"margin": 0.03, "all methods but RPBE and ωB97M-V on a cluster and CCSD(T) on a cluster": {"on_each_member's_sign": {"agree": 3, "disagree": 0}, "on_each_pair's_order": {"agree": 3, "disagree": 0}}, "all methods": {"on_each_member's_sign": {"agree": 3, "disagree": 0}, "on_each_pair's_order": {"agree": 3, "disagree": 0}}, "HSE06-D3(BJ) against r²SCAN+rVV10": {"on_each_member's_sign": {"agree": 3, "disagree": 0}, "on_each_pair's_order": {"agree": 3, "disagree": 0}, "mean_difference": 0.0267, "mean_absolute_difference_as_percent_of_the_mean_size": 1.1, "mean_absolute_difference_in_changes_between_members_as_percent_of_their_mean_size": 10.5}, "rev-vdW-DF2 against r²SCAN+rVV10": {"on_each_member's_sign": {"agree": 3, "disagree": 0}, "on_each_pair's_order": {"agree": 3, "disagree": 0}, "mean_difference": -0.3, "mean_absolute_difference_as_percent_of_the_mean_size": 12.8, "mean_absolute_difference_in_changes_between_members_as_percent_of_their_mean_size": 5.3}, "RPBE against r²SCAN+rVV10": {"on_each_member's_sign": {"agree": 3, "disagree": 0}, "on_each_pair's_order": {"agree": 3, "disagree": 0}, "mean_difference": -0.223, "mean_absolute_difference_as_percent_of_the_mean_size": 9.5, "mean_absolute_difference_in_changes_between_members_as_percent_of_their_mean_size": 7.0}, "ωB97M-V on a cluster against r²SCAN+rVV10": {"on_each_member's_sign": {"agree": 2, "disagree": 0}, "on_each_pair's_order": {"agree": 1, "disagree": 0}, "mean_difference": 0.63, "mean_absolute_difference_as_percent_of_the_mean_size": 28.6, "mean_absolute_difference_in_changes_between_members_as_percent_of_their_mean_size": 7.1}}}, {"quantity": "the largest rise on the whole way from the reactants to the products, any desorption included, in eV", "methods_and_checks": [{"for": ["at facing atoms of two dimer rows (Ge–H and Ge–H)", "at facing atoms of two dimer rows (Si–H and Ge–H)"], "about": "Plane-wave PAW DFT on slabs in the DFT code, with no zero-point terms. A learned potential proposed the structures, r²SCAN+rVV10 converged them, and any other method is a single point on those. This sort of step missed our check against measurements. Against 6 measured barriers to the desorption of H₂ from Si, Ge and diamond, and of HCl and HBr from Ge, with zero-point terms added and the lowest of our mechanisms for each, r²SCAN+rVV10 was off by 0.33 eV on average (15% of their mean size), and too high in 4. On the same structures the error was 0.34 eV (15%) in HSE06-D3(BJ), 0.43 eV (19%) in rev-vdW-DF2, 0.49 eV (21%) in RPBE. Of 8 differences over 0.3 eV between those cases, r²SCAN+rVV10 had the right sign in 8, and was off by 0.63 eV (39%) on average. Most of the references rest on desorption peaks with an assumed prefactor, and are uncertain by about 15%. The largest misses, on diamond, are each for one mechanism. RPBE has no dispersion term, so can put a state that dispersion binds, as it does a large adsorbed molecule, far too high. The methods' agreement is therefore also counted without it. A value “on a cluster” is a hybrid's on the slab, corrected to the named method on a cluster that is cut from it, and so isn't independent of that hybrid's."}, {"for": ["at facing atoms of two dimer rows (Si–H and Si–H)"], "about": "Plane-wave PAW DFT on slabs in the DFT code, with no zero-point terms. A learned potential proposed the structures, r²SCAN+rVV10 converged them, and any other method is a single point on those. This sort of step missed our check against measurements. Against 6 measured barriers to the desorption of H₂ from Si, Ge and diamond, and of HCl and HBr from Ge, with zero-point terms added and the lowest of our mechanisms for each, r²SCAN+rVV10 was off by 0.33 eV on average (15% of their mean size), and too high in 4. On the same structures the error was 0.34 eV (15%) in HSE06-D3(BJ), 0.43 eV (19%) in rev-vdW-DF2, 0.49 eV (21%) in RPBE. Of 8 differences over 0.3 eV between those cases, r²SCAN+rVV10 had the right sign in 8, and was off by 0.63 eV (39%) on average. Most of the references rest on desorption peaks with an assumed prefactor, and are uncertain by about 15%. The largest misses, on diamond, are each for one mechanism. RPBE has no dispersion term, so can put a state that dispersion binds, as it does a large adsorbed molecule, far too high. The methods' agreement is therefore also counted without it."}], "members": [{"member": "at facing atoms of two dimer rows (Ge–H and Ge–H)", "note": "Its own record lists a doubt.", "r²SCAN+rVV10": 2.06, "HSE06-D3(BJ)": 2.12, "rev-vdW-DF2": 1.75, "RPBE": 1.82, "ωB97M-V on a cluster": 2.68}, {"member": "at facing atoms of two dimer rows (Si–H and Ge–H)", "note": "Its own record lists a doubt.", "r²SCAN+rVV10": 2.34, "CCSD(T) on a cluster": 2.68, "HSE06-D3(BJ)": 2.36, "rev-vdW-DF2": 2.03, "RPBE": 2.11, "ωB97M-V on a cluster": 2.98}, {"member": "at facing atoms of two dimer rows (Si–H and Si–H)", "r²SCAN+rVV10": 2.63, "HSE06-D3(BJ)": 2.63, "rev-vdW-DF2": 2.35, "RPBE": 2.43}], "agreement": {"margin": 0.03, "all methods but RPBE and ωB97M-V on a cluster and CCSD(T) on a cluster": {"on_each_member's_sign": {"agree": 3, "disagree": 0}, "on_each_pair's_order": {"agree": 3, "disagree": 0}}, "all methods": {"on_each_member's_sign": {"agree": 3, "disagree": 0}, "on_each_pair's_order": {"agree": 3, "disagree": 0}}, "HSE06-D3(BJ) against r²SCAN+rVV10": {"on_each_member's_sign": {"agree": 3, "disagree": 0}, "on_each_pair's_order": {"agree": 3, "disagree": 0}, "mean_difference": 0.0267, "mean_absolute_difference_as_percent_of_the_mean_size": 1.1, "mean_absolute_difference_in_changes_between_members_as_percent_of_their_mean_size": 10.5}, "rev-vdW-DF2 against r²SCAN+rVV10": {"on_each_member's_sign": {"agree": 3, "disagree": 0}, "on_each_pair's_order": {"agree": 3, "disagree": 0}, "mean_difference": -0.3, "mean_absolute_difference_as_percent_of_the_mean_size": 12.8, "mean_absolute_difference_in_changes_between_members_as_percent_of_their_mean_size": 5.3}, "RPBE against r²SCAN+rVV10": {"on_each_member's_sign": {"agree": 3, "disagree": 0}, "on_each_pair's_order": {"agree": 3, "disagree": 0}, "mean_difference": -0.223, "mean_absolute_difference_as_percent_of_the_mean_size": 9.5, "mean_absolute_difference_in_changes_between_members_as_percent_of_their_mean_size": 7.0}, "ωB97M-V on a cluster against r²SCAN+rVV10": {"on_each_member's_sign": {"agree": 2, "disagree": 0}, "on_each_pair's_order": {"agree": 1, "disagree": 0}, "mean_difference": 0.63, "mean_absolute_difference_as_percent_of_the_mean_size": 28.6, "mean_absolute_difference_in_changes_between_members_as_percent_of_their_mean_size": 7.1}}}, {"quantity": "the reaction energy, in eV", "methods_and_checks": [{"for": ["at facing atoms of two dimer rows (Ge–H and Ge–H)", "at facing atoms of two dimer rows (Si–H and Ge–H)"], "about": "Plane-wave PAW DFT on slabs in the DFT code, with no zero-point terms. A learned potential proposed the structures, r²SCAN+rVV10 converged them, and any other method is a single point on those. This sort of step missed our check against measurements. Against 6 measured barriers to the desorption of H₂ from Si, Ge and diamond, and of HCl and HBr from Ge, with zero-point terms added and the lowest of our mechanisms for each, r²SCAN+rVV10 was off by 0.33 eV on average (15% of their mean size), and too high in 4. On the same structures the error was 0.34 eV (15%) in HSE06-D3(BJ), 0.43 eV (19%) in rev-vdW-DF2, 0.49 eV (21%) in RPBE. Of 8 differences over 0.3 eV between those cases, r²SCAN+rVV10 had the right sign in 8, and was off by 0.63 eV (39%) on average. Most of the references rest on desorption peaks with an assumed prefactor, and are uncertain by about 15%. The largest misses, on diamond, are each for one mechanism. RPBE has no dispersion term, so can put a state that dispersion binds, as it does a large adsorbed molecule, far too high. The methods' agreement is therefore also counted without it. A value “on a cluster” is a hybrid's on the slab, corrected to the named method on a cluster that is cut from it, and so isn't independent of that hybrid's."}, {"for": ["at facing atoms of two dimer rows (Si–H and Si–H)"], "about": "Plane-wave PAW DFT on slabs in the DFT code, with no zero-point terms. A learned potential proposed the structures, r²SCAN+rVV10 converged them, and any other method is a single point on those. This sort of step missed our check against measurements. Against 6 measured barriers to the desorption of H₂ from Si, Ge and diamond, and of HCl and HBr from Ge, with zero-point terms added and the lowest of our mechanisms for each, r²SCAN+rVV10 was off by 0.33 eV on average (15% of their mean size), and too high in 4. On the same structures the error was 0.34 eV (15%) in HSE06-D3(BJ), 0.43 eV (19%) in rev-vdW-DF2, 0.49 eV (21%) in RPBE. Of 8 differences over 0.3 eV between those cases, r²SCAN+rVV10 had the right sign in 8, and was off by 0.63 eV (39%) on average. Most of the references rest on desorption peaks with an assumed prefactor, and are uncertain by about 15%. The largest misses, on diamond, are each for one mechanism. RPBE has no dispersion term, so can put a state that dispersion binds, as it does a large adsorbed molecule, far too high. The methods' agreement is therefore also counted without it."}], "members": [{"member": "at facing atoms of two dimer rows (Ge–H and Ge–H)", "note": "Its own record lists a doubt.", "r²SCAN+rVV10": 1.77, "HSE06-D3(BJ)": 1.82, "rev-vdW-DF2": 1.64, "RPBE": 1.47}, {"member": "at facing atoms of two dimer rows (Si–H and Ge–H)", "note": "Its own record lists a doubt.", "r²SCAN+rVV10": 2.06, "HSE06-D3(BJ)": 2.09, "rev-vdW-DF2": 1.97, "RPBE": 1.81}, {"member": "at facing atoms of two dimer rows (Si–H and Si–H)", "r²SCAN+rVV10": 2.34, "HSE06-D3(BJ)": 2.36, "rev-vdW-DF2": 2.3, "RPBE": 2.14}], "agreement": {"margin": 0.03, "all methods but RPBE": {"on_each_member's_sign": {"agree": 3, "disagree": 0}, "on_each_pair's_order": {"agree": 3, "disagree": 0}}, "all methods": {"on_each_member's_sign": {"agree": 3, "disagree": 0}, "on_each_pair's_order": {"agree": 3, "disagree": 0}}, "HSE06-D3(BJ) against r²SCAN+rVV10": {"on_each_member's_sign": {"agree": 3, "disagree": 0}, "on_each_pair's_order": {"agree": 3, "disagree": 0}, "mean_difference": 0.0333, "mean_absolute_difference_as_percent_of_the_mean_size": 1.6, "mean_absolute_difference_in_changes_between_members_as_percent_of_their_mean_size": 5.3}, "rev-vdW-DF2 against r²SCAN+rVV10": {"on_each_member's_sign": {"agree": 3, "disagree": 0}, "on_each_pair's_order": {"agree": 3, "disagree": 0}, "mean_difference": -0.0867, "mean_absolute_difference_as_percent_of_the_mean_size": 4.2, "mean_absolute_difference_in_changes_between_members_as_percent_of_their_mean_size": 15.8}, "RPBE against r²SCAN+rVV10": {"on_each_member's_sign": {"agree": 3, "disagree": 0}, "on_each_pair's_order": {"agree": 3, "disagree": 0}, "mean_difference": -0.25, "mean_absolute_difference_as_percent_of_the_mean_size": 12.2, "mean_absolute_difference_in_changes_between_members_as_percent_of_their_mean_size": 17.5}}}]}